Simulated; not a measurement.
{"formula": "IrSb3", "space_group": "Im-3", "property": "shifts of the vibrations at Γ with pressure", "method": {"name": "harmonic modes at Γ, from force constants by perturbation theory in r²SCAN, in cells with 1% less and more volume, with the shape and atoms relaxed", "program": "The DFT code, with our own scripts for the modes and their slopes", "known_error": "In our tests on 14 insulators without moments, half of 62 measured slopes, all under 10 cm⁻¹ per GPa, were met within 0.4, and nine in ten within 1.1."}, "notes": ["A Grüneisen parameter is −d ln ν/d ln V, and a slope is that times the frequency over the bulk modulus, both at zero pressure and 0 K.", "In our tests, two codes' Grüneisen parameters differed by up to 0.15 for lines above 170 cm⁻¹, and mostly by up to 0.4 for those from 90 to 150, and none under 90 was compared. For a line near 90 cm⁻¹ that pressure softens fast, they were −5.9 and −4.4.", "Polar modes are taken at their transverse frequencies.", "The values leave out spin–orbit coupling."], "caution": "The crystal's structure or ground state is in some doubt; see the notes after the results.", "structure": {"cell": {"a": 9.327}, "sites": [["Ir", "8c", 0.25, 0.25, 0.25], ["Sb", "24g", 0, 0.1534, 0.3397]], "relaxed_in": "r²SCAN", "starting_structure": "a measured one from the Crystallography Open Database"}, "values": {"highest_mode_slope_cm-1_per_GPa": 3.9, "highest_mode_gruneisen_parameter": 2.03, "least_gruneisen_parameter_of_modes_from_50_cm-1": -0.1, "modes": [{"frequency_cm-1": 86, "symmetry": "Tg", "allowed_in": "Raman", "gruneisen_parameter": -0.1, "slope_cm-1_per_GPa": -0.1, "kinetic_energy_and_motion": "Sb 100%"}, {"frequency_cm-1": 88, "symmetry": "Tu", "allowed_in": "infrared", "gruneisen_parameter": 0.3, "slope_cm-1_per_GPa": 0.3, "kinetic_energy_and_motion": "Sb 92%"}, {"frequency_cm-1": 97, "symmetry": "Au", "allowed_in": "neither Raman nor infrared", "gruneisen_parameter": 0.1, "slope_cm-1_per_GPa": 0.1, "kinetic_energy_and_motion": "Ir 64%, Sb 36%"}, {"frequency_cm-1": 109, "symmetry": "Eu", "allowed_in": "neither Raman nor infrared", "gruneisen_parameter": 0.7, "slope_cm-1_per_GPa": 0.7, "kinetic_energy_and_motion": "Ir 67%, Sb 33%"}, {"frequency_cm-1": 112, "symmetry": "Tu", "allowed_in": "infrared", "gruneisen_parameter": 0.8, "slope_cm-1_per_GPa": 0.8, "kinetic_energy_and_motion": "Sb 59%, Ir 41%"}, {"frequency_cm-1": 123, "symmetry": "Tg", "allowed_in": "Raman", "gruneisen_parameter": 1.2, "slope_cm-1_per_GPa": 1.4, "kinetic_energy_and_motion": "Sb 100%"}, {"frequency_cm-1": 140, "symmetry": "Tu", "allowed_in": "infrared", "gruneisen_parameter": 2.0, "slope_cm-1_per_GPa": 2.6, "kinetic_energy_and_motion": "Ir 60%, Sb 40%"}, {"frequency_cm-1": 144, "symmetry": "Eg", "allowed_in": "Raman", "gruneisen_parameter": 1.8, "slope_cm-1_per_GPa": 2.3, "kinetic_energy_and_motion": "Sb 100%"}, {"frequency_cm-1": 149, "symmetry": "Tu", "allowed_in": "infrared", "gruneisen_parameter": 1.4, "slope_cm-1_per_GPa": 1.9, "kinetic_energy_and_motion": "Ir 54%, Sb 46%"}, {"frequency_cm-1": 161, "symmetry": "Ag", "allowed_in": "Raman", "gruneisen_parameter": 1.8, "slope_cm-1_per_GPa": 2.6, "kinetic_energy_and_motion": "Sb 100%"}, {"frequency_cm-1": 172, "symmetry": "Tg", "allowed_in": "Raman", "gruneisen_parameter": 1.8, "slope_cm-1_per_GPa": 2.9, "kinetic_energy_and_motion": "Sb 100%; stretches Ir–Sb"}, {"frequency_cm-1": 181, "symmetry": "Tu", "allowed_in": "infrared", "gruneisen_parameter": 1.65, "slope_cm-1_per_GPa": 2.8, "kinetic_energy_and_motion": "Sb 60%, Ir 40%; stretches Ir–Sb"}, {"frequency_cm-1": 191, "symmetry": "Ag", "allowed_in": "Raman", "gruneisen_parameter": 1.74, "slope_cm-1_per_GPa": 3.1, "kinetic_energy_and_motion": "Sb 100%"}, {"frequency_cm-1": 198, "symmetry": "Au", "allowed_in": "neither Raman nor infrared", "gruneisen_parameter": 2.0, "slope_cm-1_per_GPa": 3.6, "kinetic_energy_and_motion": "Sb 64%, Ir 36%; stretches Ir–Sb"}, {"frequency_cm-1": 198, "symmetry": "Eg", "allowed_in": "Raman", "gruneisen_parameter": 1.79, "slope_cm-1_per_GPa": 3.3, "kinetic_energy_and_motion": "Sb 100%"}, {"frequency_cm-1": 201, "symmetry": "Tu", "allowed_in": "infrared", "gruneisen_parameter": 2.28, "slope_cm-1_per_GPa": 4.2, "kinetic_energy_and_motion": "Sb 61%, Ir 39%; stretches Ir–Sb"}, {"frequency_cm-1": 204, "symmetry": "Tg", "allowed_in": "Raman", "gruneisen_parameter": 1.59, "slope_cm-1_per_GPa": 3.0, "kinetic_energy_and_motion": "Sb 100%; stretches Ir–Sb"}, {"frequency_cm-1": 206, "symmetry": "Tu", "allowed_in": "infrared", "gruneisen_parameter": 1.63, "slope_cm-1_per_GPa": 3.1, "kinetic_energy_and_motion": "Sb 77%, Ir 23%; stretches Ir–Sb"}, {"frequency_cm-1": 210, "symmetry": "Eu", "allowed_in": "neither Raman nor infrared", "gruneisen_parameter": 2.03, "slope_cm-1_per_GPa": 3.9, "kinetic_energy_and_motion": "Sb 67%, Ir 33%; stretches Ir–Sb"}], "bulk_modulus_GPa": 108}, "measured": ["Measured: bulk modulus 105 GPa (skutterudite, powder, 298 K, Birch fit below 10 GPa, B0' fixed at 6, high-pressure XRD).", "Measured: bulk modulus 105 GPa (skutterudite)."], "ground_state": {"method": "r²SCAN", "program": "dft", "energy_above_hull_meV_per_atom": 0, "magnetic_order": "none"}, "notes_on_the_results": {"notes": ["A separate calculation of its harmonic spectrum, by frozen waves, found no imaginary mode at its own wavevectors.", "The remaining notes are on the crystal's structure and ground state.", "In r²SCAN, a gap as narrow as this crystal's is often half the real one, or less."]}, "run_times": {"this_property": ["r²SCAN relaxation in a fixed cell, 3 runs (16 atoms, 5×5×5 k-mesh): from 7 s (1 step) to 14 s (4 steps) on 16 vCPUs, summing to 29 s.", "r²SCAN DFPT Γ-point phonons with their ground state, 3 runs (16 atoms, 5×5×5 k-mesh): 79 to 87 s each on 16 vCPUs (AMD EPYC), summing to 4.1 min.", "Together these used 74 vCPU-minutes."]}}